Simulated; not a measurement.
{"material": "amorphous Si₀.₇Sr₀.₃O₁.₂₄N₀.₃₁ on GaN", "family": "amorphous insulators on GaN and silicon carbide", "design": {"channel": "GaN", "host": "Si", "guest": "Sr", "share": 0.3, "nitrogen": 0.2}, "what": "band alignment of amorphous Si₀.₇Sr₀.₃O₁.₂₄N₀.₃₁ on GaN(0001)", "method": "The line-up is the mean of 10 stacks in r²SCAN, and the insulator's edges are the median of 6 vibrating cells in dielectric-dependent PBE0. All were quenched with the learned potential PET-MAD. The channel's edges are HSE06's, with spin–orbit coupling. The code is our DFT code, but for the channel's lattice and spin–orbit shift and the permittivity, which are VASP's. The interfaces are abrupt, with no interlayer. A stack has a gap if r²SCAN gives it over 0.3 eV at its one k-point. The others are averaged in, and the barriers are unsound if they are the majority. The optical permittivity is from r²SCAN in VASP.", "check_against_measurements": {"summary": "Barriers for holes were compared with 18 photoemission values from three groups, mostly of simple oxides on GaN. A change of insulator within one group's values was 0.63 eV off, against 1.03 eV for predicting no change, but among the metal oxides alone it was hardly better than predicting no change. Barriers for electrons failed the same check (1.6 eV off, no better than no change), and oxynitrides, the interface's own dipole and the other properties are unchecked.", "properties": {"barrier for holes": {"bar": "missed, with an error in a change of 0.63 eV, where 0.5 was allowed and predicting no change gives 1.03", "least_change_taken_as_resolved": "0.65 eV"}}, "failed": {"barrier for electrons": "an error in a change of 1.63 eV, against a bar of 0.50 and 1.60 for predicting no change"}}, "known_limit": "Against 12 measured cases on GaN and SiC, ten of this method's conduction edges were within about 0.8 eV, as often high as low. MgO's was about 3 eV too low, and that of an oxide of Al and Ti 1.5 eV too high. So a change in the barrier for electrons between insulators was no better than predicting none.", "caveats": ["By our own rule, a cell is partly crystallised if its cations' strongest Bragg peak is over half a perfect crystal's. Glassy ones have 0.15 to 0.4 of it, and some lie between.", "The hybrid's gaps of these glasses can miss those of real films by about 2 eV either way. Silica's is 9.9 eV against a measured 8.9 (Afanas'ev and Stesmans, 2000), and MgO's barriers on GaN are 2.3 eV for holes and 0.1 for electrons, against a measured 1.2 and 2.8 (Supardan and colleagues, 2019)."], "against_photoemission": "This very pair wasn't compared. In the check's SiO₂ on GaN, the barrier for holes is within 0.1 eV of the median of 2 series of measurements (whose values span 1.2 eV). Nitrogen moves the valence edge, and this design may miss by another amount.", "percent_of_stacks_with_a_gap": 90.0, "channel_gap_ev": 3.154, "values": {"electron_barrier_ev": 2.747, "hole_barrier_ev": 0.627, "insulator_gap_ev": 6.529, "density_g_cm3": 3.085, "optical_permittivity": 2.659}, "standard_errors_of_sampling": {"electron_barrier_ev": 0.187, "hole_barrier_ev": 0.21, "insulator_gap_ev": 0.135, "density_g_cm3": 0.037, "optical_permittivity": 0.016}, "partly_crystallised_but_counted_with_the_rest": {"stacks": "0 of 10", "cells_of_the_glass": "0 of 6"}, "definitions": "The barrier for holes is the channel's valence edge less the insulator's, and that for electrons is the insulator's conduction edge less the channel's. By our own rule, the glass's valence edge passes over one filled level for every 20 anions, which in oxides usually puts it 0.2 to 0.7 eV under the highest, and with nitrogen can put it further. Its conduction edge passes over up to as many empty levels that are spread over fewer than ten atoms.", "run_times": ["r²SCAN and HSE06 on the channel's crystal in our DFT code (4 atoms): 11 s on 16 vCPUs (Intel Xeon).", "melt, quench and vibrations of the glass with PET-MAD, 6 runs (117 atoms): 1,943 to 2,346 s each on 4 vCPUs (AMD EPYC).", "r²SCAN relaxation of the glass in our DFT code, 6 runs (117 atoms): 270 to 652 s each on 16 vCPUs (AMD EPYC, Intel Xeon).", "levels of the glass in our DFT code, once with HSE06 and twice with dielectric-dependent PBE0, 6 runs (117 atoms): 281 to 407 s each on 16 vCPUs (Intel Xeon).", "melt and quench of the insulator on the channel with PET-MAD, 10 runs (296 atoms): 750 to 1,705 s each on 16 vCPUs (AMD EPYC, Intel Xeon).", "r²SCAN relaxation of the stack in our DFT code, 10 runs (386 atoms): 484 to 1,129 s each on 16 vCPUs (Intel Xeon)."]}